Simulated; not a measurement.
{"formula": "Mn3Sn", "space_group": "Cmcm", "property": "relaxed structure and ground state", "method": {"name": "r²SCAN", "program": "dft", "spin_orbit_shift_from": {"band gap": "r²SCAN+SOC", "formation energy": "r²SCAN+SOC"}, "in_general": "The crystal is relaxed with density functional theory in a plane-wave PAW code, using r²SCAN, a meta-GGA functional, with spin. DFT starts from a learned potential's guess (PET-MAD or PET-OMat) where that lies near the starting structure, and from the starting structure too where the guess goes far. A few collinear magnetic orders are tried wherever a moment survives, and the relaxation keeps the starting symmetry unless such an order lowers it. All this is at 0 K, for perfectly ordered crystals, without zero-point energy, spin–orbit coupling, a Hubbard U or long-range dispersion forces.", "caveats": ["Grey tin, the reference for Sn, really lies about 0.02 eV per atom below white tin, the metal (Mehl et al., arXiv:2010.07168), and r²SCAN makes that 0.13. So a metal's formation energy can be about 0.1 eV too high for each Sn atom, as our fit to measured intermetallics also finds, with a wide scatter. That changes its energy above competing phases only as far as elemental Sn is one of those competing phases.", "In our tests r²SCAN made most magnetic metals' net moments too large, a few by over half. A weak moment can be several times too large, and even a large one may not be real.", "Real crystals have a little extra Mn on the Sn sites. This is the ideal Mn₃Sn."]}, "notes": ["Grey tin, the reference for Sn, really lies about 0.02 eV per atom below white tin, the metal (Mehl et al., arXiv:2010.07168), and r²SCAN makes that 0.13. So a metal's formation energy can be about 0.1 eV too high for each Sn atom, as our fit to measured intermetallics also finds, with a wide scatter. That changes its energy above competing phases only as far as elemental Sn is one of those competing phases.", "In our tests r²SCAN made most magnetic metals' net moments too large, a few by over half. A weak moment can be several times too large, and even a large one may not be real."], "caution": "Some of these results are doubtful; see the notes after them.", "values": {"volume_Å3_per_atom": 16.61, "density_g_per_cm3": 7.09, "formation_energy_eV_per_atom": -0.035, "cohesive_energy_eV_per_atom": 3.27, "band_gap_eV": 0.0, "formation_energy_with_spin_orbit_eV_per_atom": -0.034, "band_gap_with_spin_orbit_eV": 0.0, "magnetic_order": "antiferromagnetic", "net_spin_moment_μB_per_formula_unit": 0.0, "largest_atomic_spin_moment_μB": 3.85}, "structure": {"cell": {"a": 5.746, "b": 9.912, "c": 4.666}, "sites": [["Mn", "4c", 0, 0.1494, 0.25], ["Mn", "8g", 0.2482, 0.9129, 0.25], ["Sn", "4c", 0, 0.6687, 0.25]], "relaxed_in": "r²SCAN", "starting_structure": "a measured one from the Crystallography Open Database", "before_relaxation": {"space_group": "P6_3/mmc", "cell": {"a": 5.67, "c": 4.53}, "sites": [["Mn", "6h", 0.833, 0.666, 0.25], ["Sn", "2c", "1/3", "2/3", 0.25]]}}, "measured": ["Measured at an unlisted temperature, in space group P6_3/mmc: a = 5.670 Å and c = 4.530 Å (Transactions of the Metallurgical Society of AIME 242, 1661, 1968; COD 1522909). The relaxed volume is 5.3% larger. The relaxed crystal is less symmetric than the measured one: its cell's shape differs by strains of up to 1.2%, and its atoms are displaced by up to 0.17 Å."], "notes_on_the_results": {"notes": ["Relaxed Mn₃Sn: space group Cmcm, 8 atoms in the primitive cell, 16.61 Å³ per atom, 7.09 g/cm³", "The crystal began in space group P6_3/mmc with 8 atoms in the primitive cell, and lost some of that symmetry.", "Neighbours: Mn1 has 8 Mn (2 at 2.74, 4 at 2.80 and 2 at 2.99 Å) and 4 Sn (2 at 2.88 and 2 at 2.95 Å) [anticuboctahedron]. Mn2 has 8 Mn at 2.74 to 2.99 Å and 4 Sn (1 at 2.81, 2 at 2.86 and 1 at 2.92 Å) [anticuboctahedron]. Sn has 12 Mn at 2.81 to 2.95 Å [anticuboctahedron].", "DFT ends in this structure both from the starting structure and from a learned potential's guess.", "Formation energy: −0.035 eV per atom, from antiferromagnetic δ-Mn (space group Im-3m, lower in r²SCAN than its usual form) and grey Sn (space group Fd-3m).", "Magnetism: undecided, since the lowest states are too close to rank with confidence. One has a net moment of 3.9 μB per formula unit, and the results here are for another, which is antiferromagnetic, with no net moment. Spins are opposed in all of the Mn1–Mn2 pairs at 2.74 Å and in all at 2.80 Å. The moments within atomic spheres, whose radii are about 0.4 of each atom's shortest bond and so grow with it, are Mn1 ±3.85, Mn2 ±3.81 μB.", "This is the lowest state found from 13 collinear starts. On the structure relaxed from parallel spins, rougher runs with fewer k-points give the states these energies in meV per Mn, by the share of Mn–Mn pairs that are opposed: 2/3 at 2.82 Å, 2/3 at 2.95 Å and none at 3.99 Å, −22; none at 2.82 Å, 2/3 at 2.95 Å and none at 3.99 Å, −22; this order (2/3 at 2.82 Å, none at 2.95 Å and none at 3.99 Å), −16.1; 2/3 at 2.82 Å, 2/3 at 2.95 Å and 1/3 at 3.99 Å, −1.2; parallel, 0. With each relaxed and with the full k-points, this state lies 32 meV per Mn below parallel spins. The order that is lowest in the list ends 0.4 meV per Mn above this one. The list leaves out further states, from +6.8 up.", "By our own fit to the orders' energies, the couplings compete. So a non-collinear order, which this search leaves out, is likely to be lower.", "Band gap (r²SCAN): none, so it is a metal. The density of states at the Fermi level, averaged over about 0.1 eV, is 0.87 per eV per atom.", "In r²SCAN it is a metal with spin–orbit coupling and without it. The coupling hardly changes the density of states at the Fermi level.", "Spin moments in μB with the coupling (and without it, on the same k-mesh), given without their signs, and started from the ground state's own along c: Mn 3.82 (3.82). Orbital moments aren't counted.", "In r²SCAN the coupling raises the formation energy by 0.001 eV per atom, to −0.034."]}, "run_times": {"this_calculation": ["r²SCAN single point, 11 runs (spin-polarised): from 28 s (8 atoms, 80 k-points) to 3.3 min (8 atoms, 150 k-points) on 4 vCPUs (Intel Xeon), summing to 17 min.", "r²SCAN single point, 10 runs (spin-polarised): from 16 s (16 atoms, 144 k-points, light settings) to 1.8 min (8 atoms, 1,100 k-points) on 16 vCPUs, summing to 7.2 min.", "r²SCAN relaxation, 5 runs (spin-polarised): from 29 s (8 atoms, 392 k-points, 4 steps) to 4.1 min (16 atoms, 150 k-points, 6 steps) on 16 vCPUs, summing to 9.1 min.", "r²SCAN relaxation (8 atoms, 150 k-points, spin-polarised, 4 steps): 1.7 min on 4 vCPUs (Intel Xeon).", "r²SCAN single point with band energies (16 atoms, 550 k-points, bands at 177 k-points, spin-polarised): 2.2 min on 16 vCPUs (Intel Xeon).", "r²SCAN single point with density of states (16 atoms, 105 k-points, 840-point k-mesh for the density of states, spin-polarised): 48 s on 16 vCPUs (AMD EPYC).", "r²SCAN+SOC single point with density of states (16 atoms, 105 k-points, 840-point k-mesh for the density of states): 7.4 min on 16 vCPUs (AMD EPYC).", "Together these used 8.4 vCPU-hours."]}}